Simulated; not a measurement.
{"formula": "ZnGa4As4S", "space_group": "R3m", "property": "Seebeck coefficient against doping and temperature", "of": {"carriers": "electrons"}, "method": {"name": "Boltzmann equation at a constant relaxation time, on r²SCAN's bands with spin–orbit coupling", "program": "The DFT code and BoltzTraP2 26.3.1", "known_error": "In our tests on 18 doped crystals with gaps under 1 eV in r²SCAN, it missed 76 measured coefficients by 24 μV/K in the median, and nine in ten by under 100. Our checks add no k-points between the lines that a note describes, so a value can occasionally be off by several times what they show, above all where many bands cross near an edge, as in a supercell."}, "notes": ["Each mass is that of one parabolic band with as many electrons and the same conductivity or Seebeck coefficient.", "The values without an axis are for grains of all orientations side by side.", "While one sign of carrier conducts, the coefficient depends on how the relaxation time changes with energy, and not on its length. The second set of values has scattering in proportion to the density of states, which in doped crystals missed measurements by more, nearly always falling short, and sometimes had the wrong sign.", "Doping only moves the Fermi level in the static crystal's bands, which is crude at 10²¹ per cm³. Phonon drag and polarons are left out, and whether the crystal can be so doped or so heated isn't calculated."], "caution": "Some of these results are doubtful; see the notes after them.", "structure": {"cell": {"a": 3.977, "c": 48.6}, "sites": [["Zn", "3a", 0, 0, 0], ["Ga", "3a", 0, 0, 0.1994], ["Ga", "3a", 0, 0, 0.3978], ["Ga", "3a", 0, 0, 0.6003], ["Ga", "3a", 0, 0, 0.7985], ["As", "3a", 0, 0, 0.1486], ["As", "3a", 0, 0, 0.5496], ["As", "3a", 0, 0, 0.7477], ["As", "3a", 0, 0, 0.9505], ["S", "3a", 0, 0, 0.3501]], "relaxed_in": "r²SCAN", "starting_structure": "a calculated one, made by putting other elements into a structure from the Materials Project or the Crystallography Open Database and relaxing it with the learned potential PET-OMat"}, "values": {"net_doping_per_cm3": [1e+18, 1e+19, 1e+20, 1e+21], "seebeck_coefficient_microvolt_per_K": {"300 K": [-175, -59, -55, null], "600 K": [-280, -141, -110, null], "900 K": [-390, -233, -160, null]}, "seebeck_coefficient_with_scattering_by_density_of_states_microvolt_per_K": {"300 K": [-126, -8, 13, null], "600 K": [-201, -39, 11, null], "900 K": [-265, -88, 8, null]}, "seebeck_coefficient_by_axis_microvolt_per_K": {"a": {"300 K": [-175, -65, -51, null], "600 K": [-286, -152, -105, null], "900 K": [-400, -243, -158, null]}, "c": {"300 K": [-175, -45, -79, null], "600 K": [-264, -109, -133, null], "900 K": [-360, -202, -171, null]}}, "conductivity_over_relaxation_time_1e18_per_ohm_m_s": {"300 K": [0.33, 2.5, 15, null], "600 K": [0.28, 2.2, 14, null], "900 K": [0.22, 1.9, 13, null]}, "conductivity_over_relaxation_time_by_axis_1e18_per_ohm_m_s": {"a": {"300 K": [0.34, 2.7, 18, null], "600 K": [0.29, 2.5, 17, null], "900 K": [0.24, 2.2, 16, null]}, "c": {"300 K": [0.3, 2.2, 6.8, null], "600 K": [0.24, 1.8, 7.7, null], "900 K": [0.17, 1.4, 7.8, null]}}, "undoped_seebeck_coefficient_microvolt_per_K": {"600 K": -575, "900 K": -419}, "undoped_seebeck_coefficient_with_scattering_by_density_of_states_microvolt_per_K": {"600 K": -784, "900 K": -522}, "undoped_seebeck_coefficient_by_axis_microvolt_per_K": {"a": {"600 K": -481, "900 K": -362}, "c": {"600 K": -859, "900 K": -616}}, "undoped_conductivity_over_relaxation_time_1e18_per_ohm_m_s": {"600 K": 0.00028, "900 K": 0.01}, "undoped_conductivity_over_relaxation_time_by_axis_1e18_per_ohm_m_s": {"a": {"600 K": 0.00031, "900 K": 0.012}, "c": {"600 K": 0.00021, "900 K": 0.007}}, "undoped_carriers_of_each_sign_per_cm3": {"600 K": 810000000000000.0, "900 K": 3.9e+16}, "fermi_level_above_the_conduction_band_bottom_eV": {"300 K": [0.03, 0.18, 0.41, null], "600 K": [-0.02, 0.15, 0.39, null], "900 K": [-0.12, 0.09, 0.34, null]}, "conductivity_mass_in_electron_masses": {"300 K": [0.086, 0.11, 0.19, null], "600 K": [0.1, 0.13, 0.2, null], "900 K": [0.13, 0.15, 0.21, null]}, "seebeck_mass_in_electron_masses": {"300 K": [0.077, 0.093, 0.4, null], "600 K": [0.093, 0.13, 0.44, null], "900 K": [0.15, 0.2, 0.48, null]}, "highest_power_factor_over_relaxation_time_1e10_W_per_m_K2_s": {"300 K": 7.9, "600 K": 26, "900 K": 54}, "doping_at_that_power_factor_per_cm3": {"300 K": 2e+20, "600 K": 3e+20, "900 K": 3e+20}, "seebeck_coefficient_at_that_power_factor_microvolt_per_K": {"300 K": -53, "600 K": -92, "900 K": -125}, "with_a_coefficient_of_at_least_100_microvolt_per_K": {"highest_power_factor_over_relaxation_time_1e10_W_per_m_K2_s": {"300 K": 1.0, "600 K": 23}, "doping_at_that_power_factor_per_cm3": {"300 K": 2e+18, "600 K": 2e+20}, "seebeck_coefficient_at_that_power_factor_microvolt_per_K": {"300 K": -136, "600 K": -101}}, "gap_of_these_bands_eV": 0.94}, "ground_state": {"method": "r²SCAN", "program": "dft", "energy_above_hull_meV_per_atom": 22, "magnetic_order": "none"}, "notes_on_the_results": {"notes": ["The bands have a gap of 0.94 eV, against a gap of 1.04 eV without spin–orbit coupling.", "The sums count the calculated bands' states within 1.2 eV of the band edges, with BoltzTraP2's limit on the Fermi function's argument (fd._FD_XMAX) set to 60. For the second set, our script finds the mean squared velocity at each energy in bins of 0.005 meV, on up to eight randomly shifted k-meshes.", "BoltzTraP2 interpolated the bands from 422 k-points that symmetry leaves distinct, and misses further points near the edges by about 1 meV. The crystal's lattice planes lie up to 16.2 Å apart, so each k-point near a band edge was put on a line of 16 across the zone, at right angles to those planes. As a check, the sums were repeated with lines of half as many, and with a Fourier series that is smoother from one line to the next, each time with other random shifts. That changes the given tables of Seebeck coefficients and conductivities by 1% or less, with a coefficient's size taken as at least 86 μV/K and at most 500.", "The undoped values hang on the gap, and the coefficient above all on the assumption that electrons and holes have the same relaxation time. At 600 and 900 K they hold only for a perfect crystal, since a real one's defects can outnumber so few carriers. At 300 K so few carriers cross the gap that they aren't given.", "A null Seebeck coefficient at one doping is where the Fermi level would lie over 0.5 eV beyond the gap, which wasn't calculated.", "The highest power factor is sought among the dopings of 10¹⁷ to 10²¹ per cm³ that give the coefficient the carriers' own sign, and leave the Fermi level within 0.5 eV of the gap. At 300, 600 and 900 K it is still rising at one of those limits. At 300 and 600 K its coefficient is under 100 μV/K in size, so the carriers' own conduction of heat would leave a poor thermoelectric.", "The remaining notes are on the crystal's structure and ground state.", "At its size, the gap in r²SCAN is typically 20 to 40% too narrow, by our tests, and can be under half the real one."]}, "run_times": {"this_property": ["r²SCAN+SOC single point with band energies, 4 runs (10 atoms, 49 k-points): from 18 s (bands at 16 k-points) to 45 s (bands at 78 k-points) on 16 vCPUs (AMD EPYC), summing to 1.8 min.", "r²SCAN+SOC single point with band energies, 2 runs (10 atoms, 49 k-points): 9.0 min (bands at 156 k-points) and 17 min (bands at 157 k-points) on 4 vCPUs (Intel Xeon).", "BoltzTraP2, band interpolation and Boltzmann transport, 3 runs (10 atoms, 26 bands): from 55 s to 55 s (both of those: 422 irreducible k-points) on 4 vCPUs (AMD EPYC), summing to 2.8 min.", "Together these used 2.4 vCPU-hours."]}}